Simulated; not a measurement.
{"formula": "BaYAgTe3", "space_group": "Cmcm", "property": "point defect", "of": {"defect": "K on Ba's site"}, "method": {"name": "r²SCAN+rVV10 supercell at one k-point, searched from several starting structures in PBEsol, corrected for its size, and set against HSE06's band edges", "program": "VASP 6.6.1, with our DFT code for the band edges and the permittivity, and pydefect 0.10.1 for the correction", "known_error": "Twenty-four acceptors' levels were 0.26 eV from measured ones on average, and mostly too deep; formation energies were 0.5 eV off for Schottky and Frenkel pairs, nearly all in halides, and a like calculation of neutral oxygen vacancies was 0.8 eV off."}, "notes": ["Charges from +1 to −1 were calculated, in a supercell of 48 atoms whose images lie 10.1 Å apart. There, at one mean-value k-point, away from Γ, VASP relaxed eight defect structures with PBEsol, and then, with r²SCAN+rVV10, the best at each charge that the defect held. A relaxation stops, often at its first step in the second functional, once it is predicted to gain under 4 meV more in the first or 8 meV in the second, and that gain is counted. One that runs out of steps may have up to 50 meV left. The size correction (after Kumagai and Oba) uses a static permittivity of 13.5 to 16.9 by axis.", "Only the nearest neighbours are listed, so longer bonds may be left out.", "The remaining notes are on the crystal's structure and ground state.", "r²SCAN+rVV10 puts Cu's and Ag's filled d levels too high, so such a compound's gap is typically 0.6 to 1.1 eV too narrow, and can close.", "With spin–orbit coupling a gap in r²SCAN+rVV10 is usually too narrow, so it needn't be nearer the real one than the gap without."], "values": {"host_band_gap_eV": 1.36, "stable_charges": [0, -1], "transition_levels": [{"charges": "0/-1", "above_valence_band_eV": 0.02, "below_conduction_band_eV": 1.34, "kind": "shallow acceptor"}], "formation_energy_with_fermi_level_at_valence_band_top_eV": {"0": 0.32, "-1": 0.34}, "formation_energy_with_fermi_level_in_mid_gap_eV": -0.34, "growth_for_these_energies": {"favours_the_defect": "most", "chemical_potentials_from_elements_at_0_K_eV": {"K": -2.32, "Ba": -4.5}, "in_equilibrium_with": ["elemental Te", "solid Ag₂Te from the Materials Project", "solid KYTe₂ from the Materials Project"]}}, "structure": {"cell": {"a": 4.505, "b": 14.955, "c": 11.417}, "sites": [["Ag", "4c", 0, 0.4683, 0.25], ["Ba", "4c", 0, 0.7551, 0.25], ["Y", "4a", 0, 0, 0], ["Te", "4c", 0, 0.0797, 0.25], ["Te", "8f", 0, 0.3608, 0.0509]], "relaxed_in": "r²SCAN+rVV10", "starting_structure": "a measured one from the Crystallography Open Database"}, "ground_state": {"method": "r²SCAN+rVV10", "program": "our DFT code", "energy_above_hull_meV_per_atom": 0, "magnetic_order": "none"}, "notes_on_the_results": {"notes": ["Aligned by the mean electrostatic potential, HSE06's valence-band top lies 0.25 eV below r²SCAN+rVV10's, and its conduction-band bottom 0.11 eV above r²SCAN+rVV10's, whose gap is 1.01 eV with the supercell's settings. These values leave out spin–orbit coupling, which narrows the ground state's gap by 0.23 eV. Unless it is said below, a deep level stays put while those edges move, so its depth changes by that edge's shift.", "The level (0/−1) is shallow: no deeper state of its hole was found by a search that began in PBEsol, and a hydrogen-like model with a calculated band mass of 0.39 free-electron masses binds it by roughly 0.022 eV.", "At a charge of −1, it has 8 Te at 3.49 to 3.91 Å and 2 Ag at 3.87 Å, where Ba had 8 Te at 3.46 to 3.85 Å and 2 Ag at 3.90 Å.", "With the Fermi level less than 1.02 eV below the conduction-band bottom its energy is below zero, so it would form until it had pushed the Fermi level back."]}, "run_times": {"this_property": ["Our DFT code, r²SCAN single point, 2 runs (12 atoms): 11 s (24 k-points) and 41 s (120 k-points) on 4 vCPUs.", "Our DFT code, r²SCAN single point with band energies (12 atoms, 24 k-points, bands at 49 k-points): 8 s on 16 vCPUs (AMD EPYC).", "Our DFT code, r²SCAN single point with band energies, 2 runs (12 atoms): 25 s (24 k-points, bands at 8 k-points) and 41 s (81 k-points, bands at 4 k-points) on 4 vCPUs (Intel Xeon).", "Our DFT code, HSE06 single point (12 atoms, 48 k-points): 76 s on 32 vCPUs (AMD EPYC).", "Our DFT code, r²SCAN DFPT Γ-point phonons, permittivity and Born charges with their ground state (12 atoms, 81 k-points, further k-points of its own for the field's response): 1.9 min on 16 vCPUs (AMD EPYC).", "pydefect, finite-size charge corrections, 7 runs: 2 to 3 s each on 4 vCPUs, summing to 15 s.", "Its runs, timed or not, include those on the perfect crystal, and any on an element, but not those behind its hull of competing phases."]}}